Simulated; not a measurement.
{"material": "amorphous La₀.₅Sc₀.₅O₀.₉₁N₀.₃₉ on GaN", "family": "amorphous insulators on GaN and silicon carbide", "design": {"channel": "GaN", "host": "La", "guest": "Sc", "share": 0.5, "nitrogen": 0.3}, "what": "one periodic stack of amorphous La₀.₅Sc₀.₅O₀.₉₁N₀.₃₉ and GaN(0001), with two interfaces", "formula": "Ga120La23Sc23H18N140O48", "method": "Quenched from the melt with the learned potential PET-MAD, and partly relaxed in r²SCAN with the channel's inner planes held. The barriers use this stack's line-up, HSE06 edges for the channel, and dielectric-dependent PBE0 edges for the vibrating glass. The channel is two mirrored halves, whose backs are capped with hydrogen and face each other across a gap.", "check_against_measurements": {"summary": "Barriers for holes were compared with 18 photoemission values from three groups, mostly of simple oxides on GaN. A change of insulator within one group's values was 0.63 eV off, against 1.03 eV for predicting no change, but among the metal oxides alone it was hardly better than predicting no change. Barriers for electrons failed the same check (1.6 eV off, no better than no change), and oxynitrides, the interface's own dipole and the other properties are unchecked.", "properties": {"barrier for holes": {"bar": "missed, with an error in a change of 0.63 eV, where 0.5 was allowed and predicting no change gives 1.03", "least_change_taken_as_resolved": "0.65 eV"}}, "failed": {"barrier for electrons": "an error in a change of 1.63 eV, against a bar of 0.50 and 1.60 for predicting no change"}}, "known_limit": "Against 12 measured cases on GaN and SiC, ten of this method's conduction edges were within about 0.8 eV, as often high as low. MgO's was about 3 eV too low, and that of an oxide of Al and Ti 1.5 eV too high. So a change in the barrier for electrons between insulators was no better than predicting none.", "caveats": ["By our own rule, a cell is partly crystallised if its cations' strongest Bragg peak is over half a perfect crystal's. Glassy ones have 0.15 to 0.4 of it, and some lie between.", "The hybrid's gaps of these glasses can miss those of real films by about 2 eV either way. Silica's is 9.9 eV against a measured 8.9 (Afanas'ev and Stesmans, 2000), and MgO's barriers on GaN are 2.3 eV for holes and 0.1 for electrons, against a measured 1.2 and 2.8 (Supardan and colleagues, 2019)."], "against_photoemission": "This very pair wasn't compared. In the check's La₂O₃ on GaN, the barrier for holes is 0.97 eV below one group's measured value. Nitrogen moves the valence edge, and this design may miss by another amount.", "quench_ps": 13.8, "partly_crystallised": false, "strongest_bragg_peak_of_the_cations": 0.274, "barriers_ev": {"electrons": 0.866, "holes": -0.424}, "r2scan_gap_at_one_k_point_ev": 1.469, "largest_force_left_ev_angstrom": 0.096, "structure_from_learned_potential": {"lattice_angstrom": [[9.567, 5.524, 0.0], [-9.567, 5.524, 0.0], [0.0, 0.0, 48.595]], "sites_fractional": [["Ga", 0.0021, 0.4982, 0.5791], ["Ga", 0.1683, 0.8292, 0.5802], ["Ga", 0.9955, 0.9936, 0.58], ["Ga", 0.167, 0.3291, 0.5764], ["Ga", 0.3306, 0.6617, 0.5799], ["Ga", 0.3258, 0.1609, 0.5784], ["Ga", 0.4987, 0.4996, 0.5792], ["Ga", 0.6656, 0.8338, 0.58], ["Ga", 0.4969, 0.9965, 0.5656], ["Ga", 0.6639, 0.3304, 0.5698], ["Ga", 0.833, 0.6666, 0.5785], ["Ga", 0.8316, 0.1635, 0.58], ["N", 0.1664, 0.6638, 0.5643], ["N", 0.33, 0.9989, 0.5635], ["N", 0.162, 0.1599, 0.5641], ["N", 0.3342, 0.4973, 0.5644], ["N", 0.4985, 0.829, 0.564], ["N", 0.4957, 0.3303, 0.565], ["N", 0.6645, 0.6657, 0.5657], ["N", 0.8307, 0.9975, 0.5649], ["N", 0.6673, 0.1655, 0.5628], ["N", 0.8323, 0.4977, 0.5646], ["N", 0.001, 0.8299, 0.5649], ["N", 0.9982, 0.3298, 0.5646], ["Ga", 0.1671, 0.6667, 0.5247], ["Ga", 0.3283, 0.9994, 0.5228], ["Ga", 0.1646, 0.1652, 0.5242], ["Ga", 0.3332, 0.4997, 0.5243], ["Ga", 0.5, 0.8279, 0.5231], ["Ga", 0.497, 0.3333, 0.5235], ["Ga", 0.6667, 0.6668, 0.5249], ["Ga", 0.8336, 0.9995, 0.5249], ["Ga", 0.6703, 0.1679, 0.5217], ["Ga", 0.8365, 0.5029, 0.5235], ["Ga", 0.0005, 0.8337, 0.5249], ["Ga", 0.0, 0.3332, 0.5245], ["N", 0.0, 0.5, 0.5108], ["N", 0.1667, 0.8333, 0.5108], ["N", 0.0, 0.0, 0.5108], ["N", 0.1667, 0.3333, 0.5108], ["N", 0.3333, 0.6667, 0.5108], ["N", 0.3333, 0.1667, 0.5108], ["N", 0.5, 0.5, 0.5108], ["N", 0.6667, 0.8333, 0.5108], ["N", 0.5, 0.0, 0.5108], ["N", 0.6667, 0.3333, 0.5108], ["N", 0.8333, 0.6667, 0.5108], ["N", 0.8333, 0.1667, 0.5108], ["Ga", 0.0, 0.5, 0.4705], ["Ga", 0.1667, 0.8333, 0.4705], ["Ga", 0.0, 0.0, 0.4705], ["Ga", 0.1667, 0.3333, 0.4705], ["Ga", 0.3333, 0.6667, 0.4705], ["Ga", 0.3333, 0.1667, 0.4705], ["Ga", 0.5, 0.5, 0.4705], ["Ga", 0.6667, 0.8333, 0.4705], ["Ga", 0.5, 0.0, 0.4705], ["Ga", 0.6667, 0.3333, 0.4705], ["Ga", 0.8333, 0.6667, 0.4705], ["Ga", 0.8333, 0.1667, 0.4705], ["N", 0.1667, 0.6667, 0.4573], ["N", 0.3333, 1.0, 0.4573], ["N", 0.1667, 0.1667, 0.4573], ["N", 0.3333, 0.5, 0.4573], ["N", 0.5, 0.8333, 0.4573], ["N", 0.5, 0.3333, 0.4573], ["N", 0.6667, 0.6667, 0.4573], ["N", 0.8333, 1.0, 0.4573], ["N", 0.6667, 0.1667, 0.4573], ["N", 0.8333, 0.5, 0.4573], ["N", 0.0, 0.8333, 0.4573], ["N", 1.0, 0.3333, 0.4573], ["Ga", 0.1667, 0.6667, 0.417], ["Ga", 0.3333, 1.0, 0.417], ["Ga", 0.1667, 0.1667, 0.417], ["Ga", 0.3333, 0.5, 0.417], ["Ga", 0.5, 0.8333, 0.417], ["Ga", 0.5, 0.3333, 0.417], ["Ga", 0.6667, 0.6667, 0.417], ["Ga", 0.8333, 1.0, 0.417], ["Ga", 0.6667, 0.1667, 0.417], ["Ga", 0.8333, 0.5, 0.417], ["Ga", 0.0, 0.8333, 0.417], ["Ga", 1.0, 0.3333, 0.417], ["N", 0.0, 0.5, 0.4039], ["N", 0.1667, 0.8333, 0.4039], ["N", 0.0, 0.0, 0.4039], ["N", 0.1667, 0.3333, 0.4039], ["N", 0.3333, 0.6667, 0.4039], ["N", 0.3333, 0.1667, 0.4039], ["N", 0.5, 0.5, 0.4039], ["N", 0.6667, 0.8333, 0.4039], ["N", 0.5, 0.0, 0.4039], ["N", 0.6667, 0.3333, 0.4039], ["N", 0.8333, 0.6667, 0.4039], ["N", 0.8333, 0.1667, 0.4039], ["Ga", 0.0, 0.5, 0.3636], ["Ga", 0.1667, 0.8333, 0.3636], ["Ga", 0.0, 0.0, 0.3636], ["Ga", 0.1667, 0.3333, 0.3636], ["Ga", 0.3333, 0.6667, 0.3636], ["Ga", 0.3333, 0.1667, 0.3636], ["Ga", 0.5, 0.5, 0.3636], ["Ga", 0.6667, 0.8333, 0.3636], ["Ga", 0.5, 0.0, 0.3636], ["Ga", 0.6667, 0.3333, 0.3636], ["Ga", 0.8333, 0.6667, 0.3636], ["Ga", 0.8333, 0.1667, 0.3636], ["N", 0.1667, 0.6667, 0.3504], ["N", 0.3333, 1.0, 0.3504], ["N", 0.1667, 0.1667, 0.3504], ["N", 0.3333, 0.5, 0.3504], ["N", 0.5, 0.8333, 0.3504], ["N", 0.5, 0.3333, 0.3504], ["N", 0.6667, 0.6667, 0.3504], ["N", 0.8333, 1.0, 0.3504], ["N", 0.6667, 0.1667, 0.3504], ["N", 0.8333, 0.5, 0.3504], ["N", 0.0, 0.8333, 0.3504], ["N", 1.0, 0.3333, 0.3504], ["H", 0.3333, 1.0, 0.3294], ["H", 0.1667, 0.1667, 0.3294], ["H", 0.3333, 0.5, 0.3294], ["H", 0.5, 0.8333, 0.3294], ["H", 0.6667, 0.6667, 0.3294], ["H", 0.6667, 0.1667, 0.3294], ["H", 0.8333, 0.5, 0.3294], ["H", 0.0, 0.8333, 0.3294], ["H", 1.0, 0.3333, 0.3294], ["Ga", 0.9975, 0.5026, 0.0014], ["Ga", 0.1641, 0.8341, 0.0024], ["Ga", 0.9989, 0.9986, 0.0012], ["Ga", 0.1674, 0.3365, 0.9985], ["Ga", 0.3344, 0.668, 0.0015], ["Ga", 0.3365, 0.1685, 0.0032], ["Ga", 0.4989, 0.4993, 1.0], ["Ga", 0.6619, 0.8284, 0.0011], ["Ga", 0.502, 0.0025, 0.0004], ["Ga", 0.6643, 0.3347, 0.9975], ["Ga", 0.8314, 0.6682, 0.9989], ["Ga", 0.8323, 0.169, 0.9971], ["N", 0.166, 0.6672, 0.0138], ["N", 0.3338, 0.9989, 0.0142], ["N", 0.1649, 0.168, 0.0131], ["N", 0.3323, 0.4997, 0.0135], ["N", 0.4998, 0.8353, 0.0135], ["N", 0.5021, 0.3361, 0.0136], ["N", 0.6657, 0.6648, 0.0136], ["N", 0.8312, 0.001, 0.0121], ["N", 0.6686, 0.1698, 0.0126], ["N", 0.8308, 0.5019, 0.0128], ["N", 0.9963, 0.8324, 0.0136], ["N", 0.9989, 0.3341, 0.0121], ["Ga", 0.1666, 0.6663, 0.054], ["Ga", 0.334, 0.9997, 0.0542], ["Ga", 0.1662, 0.1673, 0.0536], ["Ga", 0.3333, 0.4994, 0.0535], ["Ga", 0.5002, 0.834, 0.0538], ["Ga", 0.5017, 0.3346, 0.0536], ["Ga", 0.6668, 0.6661, 0.0535], ["Ga", 0.8329, 0.0009, 0.053], ["Ga", 0.6677, 0.1679, 0.0528], ["Ga", 0.8323, 0.5, 0.0531], ["Ga", 0.9987, 0.8326, 0.0538], ["Ga", 0.9997, 0.3327, 0.0529], ["N", 0.0, 0.5, 0.0666], ["N", 0.1667, 0.8333, 0.0666], ["N", 0.0, 0.0, 0.0666], ["N", 0.1667, 0.3333, 0.0666], ["N", 0.3333, 0.6667, 0.0666], ["N", 0.3333, 0.1667, 0.0666], ["N", 0.5, 0.5, 0.0666], ["N", 0.6667, 0.8333, 0.0666], ["N", 0.5, 0.0, 0.0666], ["N", 0.6667, 0.3333, 0.0666], ["N", 0.8333, 0.6667, 0.0666], ["N", 0.8333, 0.1667, 0.0666], ["Ga", 0.0, 0.5, 0.1069], ["Ga", 0.1667, 0.8333, 0.1069], ["Ga", 0.0, 0.0, 0.1069], ["Ga", 0.1667, 0.3333, 0.1069], ["Ga", 0.3333, 0.6667, 0.1069], ["Ga", 0.3333, 0.1667, 0.1069], ["Ga", 0.5, 0.5, 0.1069], ["Ga", 0.6667, 0.8333, 0.1069], ["Ga", 0.5, 0.0, 0.1069], ["Ga", 0.6667, 0.3333, 0.1069], ["Ga", 0.8333, 0.6667, 0.1069], ["Ga", 0.8333, 0.1667, 0.1069], ["N", 0.1667, 0.6667, 0.1201], ["N", 0.3333, 1.0, 0.1201], ["N", 0.1667, 0.1667, 0.1201], ["N", 0.3333, 0.5, 0.1201], ["N", 0.5, 0.8333, 0.1201], ["N", 0.5, 0.3333, 0.1201], ["N", 0.6667, 0.6667, 0.1201], ["N", 0.8333, 1.0, 0.1201], ["N", 0.6667, 0.1667, 0.1201], ["N", 0.8333, 0.5, 0.1201], ["N", 0.0, 0.8333, 0.1201], ["N", 1.0, 0.3333, 0.1201], ["Ga", 0.1667, 0.6667, 0.1603], ["Ga", 0.3333, 1.0, 0.1603], ["Ga", 0.1667, 0.1667, 0.1603], ["Ga", 0.3333, 0.5, 0.1603], ["Ga", 0.5, 0.8333, 0.1603], ["Ga", 0.5, 0.3333, 0.1603], ["Ga", 0.6667, 0.6667, 0.1603], ["Ga", 0.8333, 1.0, 0.1603], ["Ga", 0.6667, 0.1667, 0.1603], ["Ga", 0.8333, 0.5, 0.1603], ["Ga", 0.0, 0.8333, 0.1603], ["Ga", 1.0, 0.3333, 0.1603], ["N", 0.0, 0.5, 0.1735], ["N", 0.1667, 0.8333, 0.1735], ["N", 0.0, 0.0, 0.1735], ["N", 0.1667, 0.3333, 0.1735], ["N", 0.3333, 0.6667, 0.1735], ["N", 0.3333, 0.1667, 0.1735], ["N", 0.5, 0.5, 0.1735], ["N", 0.6667, 0.8333, 0.1735], ["N", 0.5, 0.0, 0.1735], ["N", 0.6667, 0.3333, 0.1735], ["N", 0.8333, 0.6667, 0.1735], ["N", 0.8333, 0.1667, 0.1735], ["Ga", 0.0, 0.5, 0.2138], ["Ga", 0.1667, 0.8333, 0.2138], ["Ga", 0.0, 0.0, 0.2138], ["Ga", 0.1667, 0.3333, 0.2138], ["Ga", 0.3333, 0.6667, 0.2138], ["Ga", 0.3333, 0.1667, 0.2138], ["Ga", 0.5, 0.5, 0.2138], ["Ga", 0.6667, 0.8333, 0.2138], ["Ga", 0.5, 0.0, 0.2138], ["Ga", 0.6667, 0.3333, 0.2138], ["Ga", 0.8333, 0.6667, 0.2138], ["Ga", 0.8333, 0.1667, 0.2138], ["N", 0.1667, 0.6667, 0.227], ["N", 0.3333, 1.0, 0.227], ["N", 0.1667, 0.1667, 0.227], ["N", 0.3333, 0.5, 0.227], ["N", 0.5, 0.8333, 0.227], ["N", 0.5, 0.3333, 0.227], ["N", 0.6667, 0.6667, 0.227], ["N", 0.8333, 1.0, 0.227], ["N", 0.6667, 0.1667, 0.227], ["N", 0.8333, 0.5, 0.227], ["N", 0.0, 0.8333, 0.227], ["N", 1.0, 0.3333, 0.227], ["H", 0.3333, 1.0, 0.2479], ["H", 0.1667, 0.1667, 0.2479], ["H", 0.3333, 0.5, 0.2479], ["H", 0.5, 0.8333, 0.2479], ["H", 0.6667, 0.6667, 0.2479], ["H", 0.6667, 0.1667, 0.2479], ["H", 0.8333, 0.5, 0.2479], ["H", 0.0, 0.8333, 0.2479], ["H", 1.0, 0.3333, 0.2479], ["N", 0.9916, 0.1667, 0.6637], ["N", 0.0095, 0.273, 0.8656], ["La", 0.6639, 0.6675, 0.6512], ["O", 0.4966, 0.5142, 0.962], ["O", 0.4912, 0.9535, 0.7827], ["La", 0.6137, 0.2045, 0.6926], ["O", 0.5003, 0.0161, 0.962], ["La", 0.3167, 0.9943, 0.7589], ["O", 0.9969, 0.7821, 0.7232], ["N", 0.2767, 0.8491, 0.9132], ["O", 0.8309, 0.6564, 0.6164], ["O", 0.4759, 0.2451, 0.8551], ["O", 0.205, 0.5141, 0.7249], ["O", 0.6008, 0.4424, 0.6717], ["La", 0.9714, 0.9719, 0.7018], ["O", 0.0009, 0.5186, 0.962], ["O", 0.22, 0.5908, 0.7859], ["O", 0.4992, 0.4833, 0.618], ["N", 0.196, 0.8385, 0.6185], ["Sc", 0.33, 0.6925, 0.751], ["La", 0.011, 0.3107, 0.6994], ["O", 0.4931, 0.5576, 0.8378], ["Sc", 0.3379, 0.5195, 0.94], ["N", 0.2198, 0.5738, 0.8538], ["N", 0.1122, 0.1947, 0.7267], ["Sc", 0.0244, 0.831, 0.6363], ["La", 0.6982, 0.3571, 0.8764], ["N", 0.2864, 0.817, 0.7287], ["La", 0.1533, 0.3464, 0.766], ["La", 0.3781, 0.7413, 0.8874], ["N", 0.1715, 0.3389, 0.9588], ["Sc", 0.6623, 0.1738, 0.9409], ["O", 0.9204, 0.5033, 0.8531], ["O", 0.5265, 0.7278, 0.7783], ["N", 0.9872, 0.9808, 0.6189], ["La", 0.3516, 0.3106, 0.7097], ["O", 0.3121, 0.308, 0.6627], ["Sc", 0.173, 0.6546, 0.6346], ["O", 0.3451, 0.8895, 0.8449], ["O", 0.735, 0.2079, 0.8421], ["Sc", 0.2896, 0.927, 0.6928], ["La", 0.3158, 0.031, 0.8788], ["La", 0.1033, 0.7338, 0.8351], ["O", 0.1099, 0.8406, 0.7936], ["O", 0.664, 0.8137, 0.9631], ["Sc", 0.1858, 0.6833, 0.9428], ["Sc", 0.1523, 0.1433, 0.6416], ["O", 0.8728, 0.4268, 0.6896], ["La", 0.9904, 0.8391, 0.9141], ["La", 0.5193, 0.092, 0.8206], ["O", 0.1668, 0.7168, 0.676], ["N", 0.6703, 0.3404, 0.9588], ["La", 0.796, 0.4472, 0.6417], ["Sc", 0.0092, 0.3606, 0.9416], ["La", 0.4067, 0.7062, 0.8179], ["Sc", 0.6478, 0.654, 0.9384], ["O", 0.8281, 0.6711, 0.96], ["Sc", 0.3245, 0.9915, 0.9452], ["Sc", 0.3302, 0.4972, 0.6398], ["Sc", 0.8311, 0.009, 0.6372], ["La", 0.4892, 0.9785, 0.6293], ["La", 0.9588, 0.3394, 0.8229], ["O", 0.6918, 0.5738, 0.7734], ["Sc", 0.467, 0.3075, 0.6407], ["N", 0.9961, 0.4913, 0.6179], ["O", 0.1361, 0.9801, 0.6695], ["Sc", 0.8214, 0.5013, 0.9409], ["O", 0.7152, 0.0712, 0.7173], ["O", 0.001, 0.9977, 0.9616], ["O", 0.319, 0.1602, 0.616], ["N", 0.4729, 0.9425, 0.6756], ["Sc", 0.5998, 0.8876, 0.6959], ["O", 0.163, 0.8351, 0.9641], ["La", 0.4846, 0.4106, 0.7969], ["N", 0.4938, 0.6151, 0.907], ["O", 0.0749, 0.8597, 0.8692], ["Sc", 0.1778, 0.1646, 0.9482], ["O", 0.6046, 0.86, 0.858], ["O", 0.4499, 0.6309, 0.6716], ["O", 0.4095, 0.4453, 0.7535], ["O", 0.1733, 0.322, 0.6151], ["O", 0.2379, 0.3404, 0.8108], ["O", 0.1639, 0.4801, 0.6639], ["O", 0.6072, 0.1328, 0.8995], ["O", 0.7874, 0.847, 0.7472], ["Sc", 0.8208, 0.9786, 0.9467], ["O", 0.3305, 0.1573, 0.9655], ["La", 0.9156, 0.7486, 0.7663], ["Sc", 0.2979, 0.6446, 0.6923], ["N", 0.8352, 0.1675, 0.9566], ["O", 0.2074, 0.0705, 0.916], ["O", 0.7553, 0.8848, 0.6751], ["O", 0.7603, 0.5856, 0.907], ["N", 0.3431, 0.6605, 0.618], ["La", 0.2688, 0.3823, 0.8567], ["La", 0.7763, 0.0738, 0.8783], ["La", 0.6616, 0.6929, 0.8724], ["O", 0.3312, 0.6684, 0.9634], ["O", 0.894, 0.6907, 0.6674], ["O", 0.658, 0.8463, 0.618], ["N", 0.1753, 0.5272, 0.9163], ["N", 0.8169, 0.9019, 0.9081], ["N", 0.3939, 0.1228, 0.7149], ["La", 0.7139, 0.0025, 0.7624], ["O", 0.9011, 0.2061, 0.7821], ["Sc", 0.5893, 0.6541, 0.7497], ["O", 0.4475, 0.1935, 0.7896], ["Sc", 0.0069, 0.3168, 0.6324], ["Sc", 0.0449, 0.4629, 0.8819], ["Sc", 0.9835, 0.6412, 0.6956], ["N", 0.8131, 0.1652, 0.6183], ["N", 0.5843, 0.2108, 0.6444], ["O", 0.8684, 0.3775, 0.912], ["O", 0.4954, 0.7334, 0.7234]]}, "structure_after_r2scan": {"lattice_angstrom": [[9.567, 5.524, 0.0], [-9.567, 5.524, 0.0], [0.0, 0.0, 48.595]], "sites_fractional": [["Ga", 0.0029, 0.4984, 0.5792], ["Ga", 0.168, 0.8289, 0.5801], ["Ga", 0.9962, 0.994, 0.5799], ["Ga", 0.167, 0.3291, 0.5763], ["Ga", 0.3315, 0.6621, 0.58], ["Ga", 0.3261, 0.1614, 0.5783], ["Ga", 0.5001, 0.5001, 0.5792], ["Ga", 0.667, 0.8337, 0.5801], ["Ga", 0.4969, 0.9962, 0.5662], ["Ga", 0.6638, 0.3297, 0.5709], ["Ga", 0.8333, 0.6675, 0.5784], ["Ga", 0.8331, 0.1632, 0.5796], ["N", 0.1673, 0.6641, 0.5642], ["N", 0.3306, 0.9993, 0.5635], ["N", 0.1627, 0.1606, 0.564], ["N", 0.3351, 0.497, 0.5645], ["N", 0.5, 0.8296, 0.564], ["N", 0.4963, 0.3306, 0.5648], ["N", 0.6648, 0.6659, 0.5654], ["N", 0.8312, 0.9968, 0.5646], ["N", 0.6671, 0.1649, 0.5629], ["N", 0.8321, 0.4976, 0.5647], ["N", 0.0012, 0.8301, 0.5647], ["N", 0.9992, 0.3304, 0.5643], ["Ga", 0.167, 0.6666, 0.5248], ["Ga", 0.3286, 0.9994, 0.5231], ["Ga", 0.1646, 0.1652, 0.5243], ["Ga", 0.3333, 0.4996, 0.5246], ["Ga", 0.5001, 0.8282, 0.5234], ["Ga", 0.4974, 0.3335, 0.5238], ["Ga", 0.6667, 0.6669, 0.525], ["Ga", 0.8337, 0.9993, 0.525], ["Ga", 0.6701, 0.168, 0.5221], ["Ga", 0.8361, 0.5025, 0.5239], ["Ga", 0.0005, 0.8336, 0.525], ["Ga", 0.0003, 0.3334, 0.5246], ["N", 0.0, 0.5, 0.5108], ["N", 0.1667, 0.8333, 0.5108], ["N", 0.0, 0.0, 0.5108], ["N", 0.1667, 0.3333, 0.5108], ["N", 0.3333, 0.6667, 0.5108], ["N", 0.3333, 0.1667, 0.5108], ["N", 0.5, 0.5, 0.5108], ["N", 0.6667, 0.8333, 0.5108], ["N", 0.5, 0.0, 0.5108], ["N", 0.6667, 0.3333, 0.5108], ["N", 0.8333, 0.6667, 0.5108], ["N", 0.8333, 0.1667, 0.5108], ["Ga", 0.0, 0.5, 0.4705], ["Ga", 0.1667, 0.8333, 0.4705], ["Ga", 0.0, 0.0, 0.4705], ["Ga", 0.1667, 0.3333, 0.4705], ["Ga", 0.3333, 0.6667, 0.4705], ["Ga", 0.3333, 0.1667, 0.4705], ["Ga", 0.5, 0.5, 0.4705], ["Ga", 0.6667, 0.8333, 0.4705], ["Ga", 0.5, 0.0, 0.4705], ["Ga", 0.6667, 0.3333, 0.4705], ["Ga", 0.8333, 0.6667, 0.4705], ["Ga", 0.8333, 0.1667, 0.4705], ["N", 0.1667, 0.6667, 0.4573], ["N", 0.3333, 1.0, 0.4573], ["N", 0.1667, 0.1667, 0.4573], ["N", 0.3333, 0.5, 0.4573], ["N", 0.5, 0.8333, 0.4573], ["N", 0.5, 0.3333, 0.4573], ["N", 0.6667, 0.6667, 0.4573], ["N", 0.8333, 1.0, 0.4573], ["N", 0.6667, 0.1667, 0.4573], ["N", 0.8333, 0.5, 0.4573], ["N", 0.0, 0.8333, 0.4573], ["N", 1.0, 0.3333, 0.4573], ["Ga", 0.1667, 0.6667, 0.417], ["Ga", 0.3333, 1.0, 0.417], ["Ga", 0.1667, 0.1667, 0.417], ["Ga", 0.3333, 0.5, 0.417], ["Ga", 0.5, 0.8333, 0.417], ["Ga", 0.5, 0.3333, 0.417], ["Ga", 0.6667, 0.6667, 0.417], ["Ga", 0.8333, 1.0, 0.417], ["Ga", 0.6667, 0.1667, 0.417], ["Ga", 0.8333, 0.5, 0.417], ["Ga", 0.0, 0.8333, 0.417], ["Ga", 1.0, 0.3333, 0.417], ["N", 0.0, 0.5, 0.4039], ["N", 0.1667, 0.8333, 0.4039], ["N", 0.0, 0.0, 0.4039], ["N", 0.1667, 0.3333, 0.4039], ["N", 0.3333, 0.6667, 0.4039], ["N", 0.3333, 0.1667, 0.4039], ["N", 0.5, 0.5, 0.4039], ["N", 0.6667, 0.8333, 0.4039], ["N", 0.5, 0.0, 0.4039], ["N", 0.6667, 0.3333, 0.4039], ["N", 0.8333, 0.6667, 0.4039], ["N", 0.8333, 0.1667, 0.4039], ["Ga", 0.0, 0.5, 0.3636], ["Ga", 0.1667, 0.8333, 0.3636], ["Ga", 0.0, 0.0, 0.3636], ["Ga", 0.1667, 0.3333, 0.3636], ["Ga", 0.3333, 0.6667, 0.3636], ["Ga", 0.3333, 0.1667, 0.3636], ["Ga", 0.5, 0.5, 0.3636], ["Ga", 0.6667, 0.8333, 0.3636], ["Ga", 0.5, 0.0, 0.3636], ["Ga", 0.6667, 0.3333, 0.3636], ["Ga", 0.8333, 0.6667, 0.3636], ["Ga", 0.8333, 0.1667, 0.3636], ["N", 0.1667, 0.6667, 0.3504], ["N", 0.3333, 1.0, 0.3504], ["N", 0.1667, 0.1667, 0.3504], ["N", 0.3333, 0.5, 0.3504], ["N", 0.5, 0.8333, 0.3504], ["N", 0.5, 0.3333, 0.3504], ["N", 0.6667, 0.6667, 0.3504], ["N", 0.8333, 1.0, 0.3504], ["N", 0.6667, 0.1667, 0.3504], ["N", 0.8333, 0.5, 0.3504], ["N", 0.0, 0.8333, 0.3504], ["N", 1.0, 0.3333, 0.3504], ["H", 0.3333, 1.0, 0.3294], ["H", 0.1667, 0.1667, 0.3294], ["H", 0.3333, 0.5, 0.3294], ["H", 0.5, 0.8333, 0.3294], ["H", 0.6667, 0.6667, 0.3294], ["H", 0.6667, 0.1667, 0.3294], ["H", 0.8333, 0.5, 0.3294], ["H", 0.0, 0.8333, 0.3294], ["H", 1.0, 0.3333, 0.3294], ["Ga", 0.0003, 0.5056, 0.0013], ["Ga", 0.1665, 0.8367, 0.0022], ["Ga", 0.0014, 0.0007, 0.0011], ["Ga", 0.17, 0.3398, 0.9982], ["Ga", 0.337, 0.6708, 0.0012], ["Ga", 0.3387, 0.1708, 0.0034], ["Ga", 0.501, 0.5017, 0.9998], ["Ga", 0.6643, 0.8306, 0.0006], ["Ga", 0.5043, 0.0049, 0.0], ["Ga", 0.6666, 0.3375, 0.9971], ["Ga", 0.8339, 0.6707, 0.999], ["Ga", 0.8348, 0.1716, 0.9967], ["N", 0.1687, 0.6697, 0.0138], ["N", 0.3364, 0.0013, 0.0142], ["N", 0.1671, 0.1704, 0.0131], ["N", 0.335, 0.5028, 0.0134], ["N", 0.5026, 0.838, 0.0133], ["N", 0.5044, 0.3387, 0.0136], ["N", 0.6678, 0.6672, 0.0135], ["N", 0.8335, 0.003, 0.012], ["N", 0.6706, 0.172, 0.0123], ["N", 0.8334, 0.5041, 0.0128], ["N", 0.9989, 0.8347, 0.0137], ["N", 0.001, 0.3367, 0.012], ["Ga", 0.1669, 0.6666, 0.0538], ["Ga", 0.3344, 0.9999, 0.054], ["Ga", 0.1663, 0.1677, 0.0534], ["Ga", 0.3334, 0.4997, 0.0533], ["Ga", 0.5005, 0.8344, 0.0535], ["Ga", 0.5021, 0.3352, 0.0534], ["Ga", 0.6669, 0.6663, 0.0534], ["Ga", 0.833, 0.0011, 0.0528], ["Ga", 0.6679, 0.1681, 0.0525], ["Ga", 0.8324, 0.5002, 0.0529], ["Ga", 0.9989, 0.8328, 0.0537], ["Ga", 0.9998, 0.333, 0.0527], ["N", 0.0, 0.5, 0.0666], ["N", 0.1667, 0.8333, 0.0666], ["N", 0.0, 0.0, 0.0666], ["N", 0.1667, 0.3333, 0.0666], ["N", 0.3333, 0.6667, 0.0666], ["N", 0.3333, 0.1667, 0.0666], ["N", 0.5, 0.5, 0.0666], ["N", 0.6667, 0.8333, 0.0666], ["N", 0.5, 0.0, 0.0666], ["N", 0.6667, 0.3333, 0.0666], ["N", 0.8333, 0.6667, 0.0666], ["N", 0.8333, 0.1667, 0.0666], ["Ga", 0.0, 0.5, 0.1069], ["Ga", 0.1667, 0.8333, 0.1069], ["Ga", 0.0, 0.0, 0.1069], ["Ga", 0.1667, 0.3333, 0.1069], ["Ga", 0.3333, 0.6667, 0.1069], ["Ga", 0.3333, 0.1667, 0.1069], ["Ga", 0.5, 0.5, 0.1069], ["Ga", 0.6667, 0.8333, 0.1069], ["Ga", 0.5, 0.0, 0.1069], ["Ga", 0.6667, 0.3333, 0.1069], ["Ga", 0.8333, 0.6667, 0.1069], ["Ga", 0.8333, 0.1667, 0.1069], ["N", 0.1667, 0.6667, 0.1201], ["N", 0.3333, 1.0, 0.1201], ["N", 0.1667, 0.1667, 0.1201], ["N", 0.3333, 0.5, 0.1201], ["N", 0.5, 0.8333, 0.1201], ["N", 0.5, 0.3333, 0.1201], ["N", 0.6667, 0.6667, 0.1201], ["N", 0.8333, 1.0, 0.1201], ["N", 0.6667, 0.1667, 0.1201], ["N", 0.8333, 0.5, 0.1201], ["N", 0.0, 0.8333, 0.1201], ["N", 1.0, 0.3333, 0.1201], ["Ga", 0.1667, 0.6667, 0.1603], ["Ga", 0.3333, 1.0, 0.1603], ["Ga", 0.1667, 0.1667, 0.1603], ["Ga", 0.3333, 0.5, 0.1603], ["Ga", 0.5, 0.8333, 0.1603], ["Ga", 0.5, 0.3333, 0.1603], ["Ga", 0.6667, 0.6667, 0.1603], ["Ga", 0.8333, 1.0, 0.1603], ["Ga", 0.6667, 0.1667, 0.1603], ["Ga", 0.8333, 0.5, 0.1603], ["Ga", 0.0, 0.8333, 0.1603], ["Ga", 1.0, 0.3333, 0.1603], ["N", 0.0, 0.5, 0.1735], ["N", 0.1667, 0.8333, 0.1735], ["N", 0.0, 0.0, 0.1735], ["N", 0.1667, 0.3333, 0.1735], ["N", 0.3333, 0.6667, 0.1735], ["N", 0.3333, 0.1667, 0.1735], ["N", 0.5, 0.5, 0.1735], ["N", 0.6667, 0.8333, 0.1735], ["N", 0.5, 0.0, 0.1735], ["N", 0.6667, 0.3333, 0.1735], ["N", 0.8333, 0.6667, 0.1735], ["N", 0.8333, 0.1667, 0.1735], ["Ga", 0.0, 0.5, 0.2138], ["Ga", 0.1667, 0.8333, 0.2138], ["Ga", 0.0, 0.0, 0.2138], ["Ga", 0.1667, 0.3333, 0.2138], ["Ga", 0.3333, 0.6667, 0.2138], ["Ga", 0.3333, 0.1667, 0.2138], ["Ga", 0.5, 0.5, 0.2138], ["Ga", 0.6667, 0.8333, 0.2138], ["Ga", 0.5, 0.0, 0.2138], ["Ga", 0.6667, 0.3333, 0.2138], ["Ga", 0.8333, 0.6667, 0.2138], ["Ga", 0.8333, 0.1667, 0.2138], ["N", 0.1667, 0.6667, 0.227], ["N", 0.3333, 1.0, 0.227], ["N", 0.1667, 0.1667, 0.227], ["N", 0.3333, 0.5, 0.227], ["N", 0.5, 0.8333, 0.227], ["N", 0.5, 0.3333, 0.227], ["N", 0.6667, 0.6667, 0.227], ["N", 0.8333, 1.0, 0.227], ["N", 0.6667, 0.1667, 0.227], ["N", 0.8333, 0.5, 0.227], ["N", 0.0, 0.8333, 0.227], ["N", 1.0, 0.3333, 0.227], ["H", 0.3333, 1.0, 0.2479], ["H", 0.1667, 0.1667, 0.2479], ["H", 0.3333, 0.5, 0.2479], ["H", 0.5, 0.8333, 0.2479], ["H", 0.6667, 0.6667, 0.2479], ["H", 0.6667, 0.1667, 0.2479], ["H", 0.8333, 0.5, 0.2479], ["H", 0.0, 0.8333, 0.2479], ["H", 1.0, 0.3333, 0.2479], ["N", 0.9925, 0.1692, 0.6635], ["N", 0.0225, 0.2874, 0.865], ["La", 0.6638, 0.6698, 0.6523], ["O", 0.4997, 0.5172, 0.962], ["O", 0.5098, 0.9782, 0.7828], ["La", 0.6211, 0.2216, 0.6923], ["O", 0.5043, 0.0208, 0.9617], ["La", 0.333, 0.0189, 0.7585], ["O", 0.9969, 0.7878, 0.723], ["N", 0.2776, 0.8552, 0.9132], ["O", 0.8313, 0.6602, 0.616], ["O", 0.4871, 0.2615, 0.8547], ["O", 0.2078, 0.5307, 0.7248], ["O", 0.5931, 0.4319, 0.6739], ["La", 0.9764, 0.9833, 0.7021], ["O", 0.0056, 0.523, 0.9621], ["O", 0.2294, 0.6113, 0.7864], ["O", 0.5035, 0.4845, 0.6178], ["N", 0.192, 0.8369, 0.6181], ["Sc", 0.336, 0.7072, 0.7506], ["La", 0.0156, 0.3188, 0.6993], ["O", 0.5083, 0.5734, 0.8373], ["Sc", 0.3427, 0.5261, 0.9398], ["N", 0.2333, 0.5885, 0.8544], ["N", 0.1204, 0.2089, 0.7266], ["Sc", 0.0249, 0.8329, 0.6364], ["La", 0.7103, 0.3707, 0.876], ["N", 0.3002, 0.8397, 0.7293], ["La", 0.1656, 0.3616, 0.7651], ["La", 0.3911, 0.7587, 0.8878], ["N", 0.1754, 0.3445, 0.9587], ["Sc", 0.6663, 0.1782, 0.9405], ["O", 0.933, 0.5212, 0.8531], ["O", 0.5306, 0.7447, 0.7769], ["N", 0.9879, 0.9824, 0.6185], ["La", 0.3656, 0.3312, 0.7079], ["O", 0.3112, 0.3091, 0.6615], ["Sc", 0.1774, 0.6585, 0.635], ["O", 0.3564, 0.9053, 0.8454], ["O", 0.7488, 0.226, 0.8416], ["Sc", 0.2977, 0.9381, 0.693], ["La", 0.3283, 0.0482, 0.8791], ["La", 0.1169, 0.7521, 0.8349], ["O", 0.1162, 0.8577, 0.7939], ["O", 0.6695, 0.8176, 0.9627], ["Sc", 0.1906, 0.689, 0.9426], ["Sc", 0.1529, 0.1434, 0.6416], ["O", 0.8795, 0.4367, 0.6888], ["La", 0.9996, 0.8482, 0.9128], ["La", 0.5308, 0.11, 0.8207], ["O", 0.1755, 0.7255, 0.6765], ["N", 0.6752, 0.3447, 0.9585], ["La", 0.8027, 0.457, 0.6411], ["Sc", 0.0136, 0.366, 0.9412], ["La", 0.4197, 0.7221, 0.8175], ["Sc", 0.6526, 0.6554, 0.9386], ["O", 0.8319, 0.6727, 0.9605], ["Sc", 0.327, 0.9967, 0.9452], ["Sc", 0.3288, 0.4943, 0.6393], ["Sc", 0.8334, 0.0103, 0.6373], ["La", 0.4997, 0.9863, 0.6303], ["La", 0.9766, 0.3601, 0.8228], ["O", 0.7033, 0.5981, 0.7729], ["Sc", 0.4682, 0.3089, 0.6405], ["N", 0.0004, 0.4947, 0.6177], ["O", 0.1353, 0.9822, 0.669], ["Sc", 0.8284, 0.5071, 0.9409], ["O", 0.7304, 0.0945, 0.7178], ["O", 0.0054, 0.0021, 0.9619], ["O", 0.3197, 0.1623, 0.6157], ["N", 0.4836, 0.9508, 0.6759], ["Sc", 0.6138, 0.9079, 0.6979], ["O", 0.1681, 0.8396, 0.9643], ["La", 0.4985, 0.4305, 0.7966], ["N", 0.502, 0.6225, 0.907], ["O", 0.0883, 0.8818, 0.8683], ["Sc", 0.1812, 0.1693, 0.9485], ["O", 0.6186, 0.8739, 0.8579], ["O", 0.4472, 0.6124, 0.6719], ["O", 0.4213, 0.4646, 0.753], ["O", 0.1704, 0.3212, 0.6147], ["O", 0.2532, 0.3596, 0.8104], ["O", 0.1671, 0.4849, 0.6634], ["O", 0.6108, 0.1405, 0.8992], ["O", 0.791, 0.8659, 0.7448], ["Sc", 0.8264, 0.9832, 0.9466], ["O", 0.333, 0.1613, 0.9659], ["La", 0.9251, 0.7748, 0.7662], ["Sc", 0.3099, 0.6529, 0.6918], ["N", 0.8388, 0.1718, 0.9564], ["O", 0.2149, 0.0795, 0.9164], ["O", 0.7556, 0.8895, 0.6753], ["O", 0.7692, 0.5945, 0.9074], ["N", 0.3438, 0.6609, 0.6179], ["La", 0.2821, 0.3951, 0.8564], ["La", 0.7911, 0.0893, 0.8776], ["La", 0.6699, 0.7037, 0.8728], ["O", 0.337, 0.675, 0.9632], ["O", 0.8934, 0.6906, 0.6674], ["O", 0.6619, 0.8433, 0.6179], ["N", 0.1821, 0.5346, 0.9167], ["N", 0.8288, 0.9159, 0.9076], ["N", 0.4006, 0.1382, 0.7137], ["La", 0.7304, 0.028, 0.763], ["O", 0.9175, 0.2267, 0.7824], ["Sc", 0.5955, 0.671, 0.7487], ["O", 0.47, 0.2175, 0.7889], ["Sc", 0.0072, 0.3189, 0.6327], ["Sc", 0.0583, 0.4778, 0.8815], ["Sc", 0.9899, 0.649, 0.6957], ["N", 0.817, 0.1648, 0.6175], ["N", 0.5932, 0.2196, 0.643], ["O", 0.8765, 0.3858, 0.9117], ["O", 0.4957, 0.7382, 0.7214]]}, "definitions": "The barrier for holes is the channel's valence edge less the insulator's, and that for electrons is the insulator's conduction edge less the channel's. By our own rule, the glass's valence edge passes over one filled level for every 20 anions, which in oxides usually puts it 0.2 to 0.7 eV under the highest, and with nitrogen can put it further. Its conduction edge passes over up to as many empty levels that are spread over fewer than ten atoms.", "run_times": ["r²SCAN and HSE06 on the channel's crystal (4 atoms): 11 s on 16 vCPUs (Intel Xeon).", "melt, quench and vibrations of the glass with PET-MAD, 6 runs (97 atoms): 1,672 to 2,139 s each on 4 vCPUs (AMD EPYC).", "r²SCAN relaxation of the glass in the DFT code, 6 runs (97 atoms): 268 to 889 s each on 16 vCPUs (AMD EPYC).", "levels of the glass in the DFT code, once with HSE06 and twice with dielectric-dependent PBE0, 6 runs (97 atoms): 283 to 752 s each on 16 vCPUs (AMD EPYC).", "melt and quench of the insulator on the channel with PET-MAD, 10 runs (282 atoms): 1,044 to 1,842 s each on 16 vCPUs (AMD EPYC, Intel Xeon).", "r²SCAN relaxation of the stack in the DFT code, 10 runs (372 atoms): 539 to 1,372 s each on 16 vCPUs (AMD EPYC, Intel Xeon)."]}